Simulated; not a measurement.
{"material": "amorphous Si₀.₇Ta₀.₃O₁.₈₄N₀.₂ on 4H-SiC", "family": "amorphous insulators on GaN and silicon carbide", "design": {"channel": "4H-SiC", "host": "Si", "guest": "Ta", "share": 0.3, "nitrogen": 0.1}, "what": "one periodic stack of amorphous Si₀.₇Ta₀.₃O₁.₈₄N₀.₂ and 4H-SiC(0001), with two interfaces", "formula": "Ta10C120H24N8O73Si144", "method": "Quenched from the melt with the learned potential PET-MAD, and partly relaxed in r²SCAN with the channel's inner planes held. The barriers use this stack's line-up, HSE06 edges for the channel, and dielectric-dependent PBE0 edges for the vibrating glass. The channel is two mirrored halves, whose backs are capped with hydrogen and face each other across a gap.", "check_against_measurements": {"summary": "Barriers for holes were compared with 18 photoemission values from three groups, mostly of simple oxides on GaN. A change of insulator within one group's values was 0.63 eV off, against 1.03 eV for predicting no change, but among the metal oxides alone it was hardly better than predicting no change. Barriers for electrons failed the same check (1.6 eV off, no better than no change), and oxynitrides, the interface's own dipole and the other properties are unchecked.", "properties": {"barrier for holes": {"bar": "missed, with an error in a change of 0.63 eV, where 0.5 was allowed and predicting no change gives 1.03", "least_change_taken_as_resolved": "0.65 eV"}}, "failed": {"barrier for electrons": "an error in a change of 1.63 eV, against a bar of 0.50 and 1.60 for predicting no change"}}, "known_limit": "Against 12 measured cases on GaN and SiC, ten of this method's conduction edges were within about 0.8 eV, as often high as low. MgO's was about 3 eV too low, and that of an oxide of Al and Ti 1.5 eV too high. So a change in the barrier for electrons between insulators was no better than predicting none.", "caveats": ["By our own rule, a cell is partly crystallised if its cations' strongest Bragg peak is over half a perfect crystal's. Glassy ones have 0.15 to 0.4 of it, and some lie between.", "The hybrid's gaps of these glasses can miss those of real films by about 2 eV either way. Silica's is 9.9 eV against a measured 8.9 (Afanas'ev and Stesmans, 2000), and MgO's barriers on GaN are 2.3 eV for holes and 0.1 for electrons, against a measured 1.2 and 2.8 (Supardan and colleagues, 2019)."], "against_photoemission": "This very pair wasn't compared. In the check's SiO₂ on 4H-SiC, the insulator's conduction edge over the channel's valence edge is 0.13 eV above one group's measured value, and the barrier for holes is 0.88 eV above one group's measured value. Nitrogen moves the valence edge, and this design may miss by another amount.", "quench_ps": 13.8, "partly_crystallised": false, "strongest_bragg_peak_of_the_cations": 0.301, "barriers_ev": {"electrons": 1.505, "holes": 1.924}, "r2scan_gap_at_one_k_point_ev": 1.684, "largest_force_left_ev_angstrom": 0.095, "structure_from_learned_potential": {"lattice_angstrom": [[9.228, 5.328, 0.0], [-9.228, 5.328, 0.0], [0.0, 0.0, 46.558]], "sites_fractional": [["Si", 0.0033, 0.5097, 0.5897], ["Si", 0.1668, 0.8355, 0.5868], ["Si", 0.0012, 0.0029, 0.5871], ["Si", 0.1712, 0.3376, 0.5912], ["Si", 0.3324, 0.6711, 0.588], ["Si", 0.3309, 0.1667, 0.5885], ["Si", 0.5017, 0.5035, 0.5882], ["Si", 0.6668, 0.8371, 0.5876], ["Si", 0.5025, 0.0035, 0.587], ["Si", 0.6678, 0.3385, 0.5888], ["Si", 0.8322, 0.668, 0.588], ["Si", 0.8348, 0.1705, 0.5883], ["C", 0.1673, 0.6707, 0.5743], ["C", 0.3341, 0.002, 0.575], ["C", 0.1675, 0.1704, 0.575], ["C", 0.3351, 0.5043, 0.576], ["C", 0.4997, 0.8351, 0.5743], ["C", 0.4983, 0.3335, 0.5755], ["C", 0.6674, 0.6706, 0.5748], ["C", 0.8351, 0.0035, 0.5748], ["C", 0.6688, 0.1725, 0.5749], ["C", 0.8348, 0.5026, 0.5751], ["C", 0.9995, 0.8342, 0.5748], ["C", 0.0029, 0.3392, 0.5774], ["Si", 0.1665, 0.6672, 0.5341], ["Si", 0.3335, 0.0003, 0.5342], ["Si", 0.167, 0.168, 0.5346], ["Si", 0.3335, 0.5005, 0.5349], ["Si", 0.4997, 0.8331, 0.5341], ["Si", 0.4993, 0.333, 0.5347], ["Si", 0.6666, 0.6674, 0.5343], ["Si", 0.8337, 0.0007, 0.5343], ["Si", 0.6673, 0.1682, 0.5344], ["Si", 0.8337, 0.5001, 0.5346], ["Si", 0.9996, 0.8329, 0.5341], ["Si", 0.0006, 0.3345, 0.5355], ["C", 0.1667, 0.5, 0.5211], ["C", 0.3333, 0.8333, 0.5211], ["C", 0.1667, 1.0, 0.5211], ["C", 0.3333, 0.3333, 0.5211], ["C", 0.5, 0.6667, 0.5211], ["C", 0.5, 0.1667, 0.5211], ["C", 0.6667, 0.5, 0.5211], ["C", 0.8333, 0.8333, 0.5211], ["C", 0.6667, 1.0, 0.5211], ["C", 0.8333, 0.3333, 0.5211], ["C", 0.0, 0.6667, 0.5211], ["C", 0.0, 0.1667, 0.5211], ["Si", 0.1667, 0.5, 0.4804], ["Si", 0.3333, 0.8333, 0.4804], ["Si", 0.1667, 1.0, 0.4804], ["Si", 0.3333, 0.3333, 0.4804], ["Si", 0.5, 0.6667, 0.4804], ["Si", 0.5, 0.1667, 0.4804], ["Si", 0.6667, 0.5, 0.4804], ["Si", 0.8333, 0.8333, 0.4804], ["Si", 0.6667, 1.0, 0.4804], ["Si", 0.8333, 0.3333, 0.4804], ["Si", 0.0, 0.6667, 0.4804], ["Si", 0.0, 0.1667, 0.4804], ["C", 0.1667, 0.6667, 0.4669], ["C", 0.3333, 0.0, 0.4669], ["C", 0.1667, 0.1667, 0.4669], ["C", 0.3333, 0.5, 0.4669], ["C", 0.5, 0.8333, 0.4669], ["C", 0.5, 0.3333, 0.4669], ["C", 0.6667, 0.6667, 0.4669], ["C", 0.8333, 0.0, 0.4669], ["C", 0.6667, 0.1667, 0.4669], ["C", 0.8333, 0.5, 0.4669], ["C", 0.0, 0.8333, 0.4669], ["C", 0.0, 0.3333, 0.4669], ["Si", 0.1667, 0.6667, 0.4264], ["Si", 0.3333, 0.0, 0.4264], ["Si", 0.1667, 0.1667, 0.4264], ["Si", 0.3333, 0.5, 0.4264], ["Si", 0.5, 0.8333, 0.4264], ["Si", 0.5, 0.3333, 0.4264], ["Si", 0.6667, 0.6667, 0.4264], ["Si", 0.8333, 0.0, 0.4264], ["Si", 0.6667, 0.1667, 0.4264], ["Si", 0.8333, 0.5, 0.4264], ["Si", 0.0, 0.8333, 0.4264], ["Si", 0.0, 0.3333, 0.4264], ["C", 1.0, 0.5, 0.413], ["C", 0.1667, 0.8333, 0.413], ["C", 0.0, 0.0, 0.413], ["C", 0.1667, 0.3333, 0.413], ["C", 0.3333, 0.6667, 0.413], ["C", 0.3333, 0.1667, 0.413], ["C", 0.5, 0.5, 0.413], ["C", 0.6667, 0.8333, 0.413], ["C", 0.5, 1.0, 0.413], ["C", 0.6667, 0.3333, 0.413], ["C", 0.8333, 0.6667, 0.413], ["C", 0.8333, 0.1667, 0.413], ["Si", 1.0, 0.5, 0.3723], ["Si", 0.1667, 0.8333, 0.3723], ["Si", 0.0, 0.0, 0.3723], ["Si", 0.1667, 0.3333, 0.3723], ["Si", 0.3333, 0.6667, 0.3723], ["Si", 0.3333, 0.1667, 0.3723], ["Si", 0.5, 0.5, 0.3723], ["Si", 0.6667, 0.8333, 0.3723], ["Si", 0.5, 1.0, 0.3723], ["Si", 0.6667, 0.3333, 0.3723], ["Si", 0.8333, 0.6667, 0.3723], ["Si", 0.8333, 0.1667, 0.3723], ["C", 0.1667, 0.6667, 0.3587], ["C", 0.3333, 0.0, 0.3587], ["C", 0.1667, 0.1667, 0.3587], ["C", 0.3333, 0.5, 0.3587], ["C", 0.5, 0.8333, 0.3587], ["C", 0.5, 0.3333, 0.3587], ["C", 0.6667, 0.6667, 0.3587], ["C", 0.8333, 0.0, 0.3587], ["C", 0.6667, 0.1667, 0.3587], ["C", 0.8333, 0.5, 0.3587], ["C", 0.0, 0.8333, 0.3587], ["C", 0.0, 0.3333, 0.3587], ["H", 0.1667, 0.6667, 0.3358], ["H", 0.3333, 0.0, 0.3358], ["H", 0.1667, 0.1667, 0.3358], ["H", 0.3333, 0.5, 0.3358], ["H", 0.5, 0.8333, 0.3358], ["H", 0.5, 0.3333, 0.3358], ["H", 0.6667, 0.6667, 0.3358], ["H", 0.8333, 0.0, 0.3358], ["H", 0.6667, 0.1667, 0.3358], ["H", 0.8333, 0.5, 0.3358], ["H", 0.0, 0.8333, 0.3358], ["H", 0.0, 0.3333, 0.3358], ["Si", 0.9998, 0.4956, 0.9978], ["Si", 0.1688, 0.8326, 0.9989], ["Si", 0.9973, 0.0029, 0.9993], ["Si", 0.1666, 0.3326, 0.0011], ["Si", 0.3335, 0.6695, 0.9985], ["Si", 0.3284, 0.1649, 0.0015], ["Si", 0.502, 0.5014, 0.0005], ["Si", 0.6717, 0.8367, 0.0003], ["Si", 0.5005, 0.0018, 0.0001], ["Si", 0.664, 0.3349, 0.0016], ["Si", 0.8341, 0.6648, 0.0017], ["Si", 0.8336, 0.1741, 0.9989], ["C", 0.1648, 0.6642, 0.0124], ["C", 0.3334, 0.9996, 0.0136], ["C", 0.1633, 0.1652, 0.0149], ["C", 0.3346, 0.5028, 0.0122], ["C", 0.5014, 0.8344, 0.0127], ["C", 0.4964, 0.3327, 0.0144], ["C", 0.6677, 0.6682, 0.0143], ["C", 0.8336, 0.0055, 0.0133], ["C", 0.6653, 0.1679, 0.0132], ["C", 0.8357, 0.4984, 0.0141], ["C", 0.0013, 0.8354, 0.0121], ["C", 0.0009, 0.3343, 0.0136], ["Si", 0.1658, 0.6657, 0.0534], ["Si", 0.3333, 0.9997, 0.0541], ["Si", 0.1654, 0.166, 0.0546], ["Si", 0.3337, 0.5009, 0.0537], ["Si", 0.5001, 0.8333, 0.0537], ["Si", 0.4992, 0.3332, 0.0545], ["Si", 0.6667, 0.6669, 0.0544], ["Si", 0.8338, 0.0016, 0.0539], ["Si", 0.6664, 0.1666, 0.054], ["Si", 0.8345, 0.4997, 0.0543], ["Si", 0.0007, 0.8341, 0.0536], ["Si", 0.9999, 0.3335, 0.054], ["C", 0.1667, 0.5, 0.0675], ["C", 0.3333, 0.8333, 0.0675], ["C", 0.1667, 1.0, 0.0675], ["C", 0.3333, 0.3333, 0.0675], ["C", 0.5, 0.6667, 0.0675], ["C", 0.5, 0.1667, 0.0675], ["C", 0.6667, 0.5, 0.0675], ["C", 0.8333, 0.8333, 0.0675], ["C", 0.6667, 1.0, 0.0675], ["C", 0.8333, 0.3333, 0.0675], ["C", 0.0, 0.6667, 0.0675], ["C", 0.0, 0.1667, 0.0675], ["Si", 0.1667, 0.5, 0.1082], ["Si", 0.3333, 0.8333, 0.1082], ["Si", 0.1667, 1.0, 0.1082], ["Si", 0.3333, 0.3333, 0.1082], ["Si", 0.5, 0.6667, 0.1082], ["Si", 0.5, 0.1667, 0.1082], ["Si", 0.6667, 0.5, 0.1082], ["Si", 0.8333, 0.8333, 0.1082], ["Si", 0.6667, 1.0, 0.1082], ["Si", 0.8333, 0.3333, 0.1082], ["Si", 0.0, 0.6667, 0.1082], ["Si", 0.0, 0.1667, 0.1082], ["C", 0.1667, 0.6667, 0.1217], ["C", 0.3333, 0.0, 0.1217], ["C", 0.1667, 0.1667, 0.1217], ["C", 0.3333, 0.5, 0.1217], ["C", 0.5, 0.8333, 0.1217], ["C", 0.5, 0.3333, 0.1217], ["C", 0.6667, 0.6667, 0.1217], ["C", 0.8333, 0.0, 0.1217], ["C", 0.6667, 0.1667, 0.1217], ["C", 0.8333, 0.5, 0.1217], ["C", 0.0, 0.8333, 0.1217], ["C", 0.0, 0.3333, 0.1217], ["Si", 0.1667, 0.6667, 0.1623], ["Si", 0.3333, 0.0, 0.1623], ["Si", 0.1667, 0.1667, 0.1623], ["Si", 0.3333, 0.5, 0.1623], ["Si", 0.5, 0.8333, 0.1623], ["Si", 0.5, 0.3333, 0.1623], ["Si", 0.6667, 0.6667, 0.1623], ["Si", 0.8333, 0.0, 0.1623], ["Si", 0.6667, 0.1667, 0.1623], ["Si", 0.8333, 0.5, 0.1623], ["Si", 0.0, 0.8333, 0.1623], ["Si", 0.0, 0.3333, 0.1623], ["C", 1.0, 0.5, 0.1756], ["C", 0.1667, 0.8333, 0.1756], ["C", 0.0, 0.0, 0.1756], ["C", 0.1667, 0.3333, 0.1756], ["C", 0.3333, 0.6667, 0.1756], ["C", 0.3333, 0.1667, 0.1756], ["C", 0.5, 0.5, 0.1756], ["C", 0.6667, 0.8333, 0.1756], ["C", 0.5, 1.0, 0.1756], ["C", 0.6667, 0.3333, 0.1756], ["C", 0.8333, 0.6667, 0.1756], ["C", 0.8333, 0.1667, 0.1756], ["Si", 1.0, 0.5, 0.2163], ["Si", 0.1667, 0.8333, 0.2163], ["Si", 0.0, 0.0, 0.2163], ["Si", 0.1667, 0.3333, 0.2163], ["Si", 0.3333, 0.6667, 0.2163], ["Si", 0.3333, 0.1667, 0.2163], ["Si", 0.5, 0.5, 0.2163], ["Si", 0.6667, 0.8333, 0.2163], ["Si", 0.5, 1.0, 0.2163], ["Si", 0.6667, 0.3333, 0.2163], ["Si", 0.8333, 0.6667, 0.2163], ["Si", 0.8333, 0.1667, 0.2163], ["C", 0.1667, 0.6667, 0.2299], ["C", 0.3333, 0.0, 0.2299], ["C", 0.1667, 0.1667, 0.2299], ["C", 0.3333, 0.5, 0.2299], ["C", 0.5, 0.8333, 0.2299], ["C", 0.5, 0.3333, 0.2299], ["C", 0.6667, 0.6667, 0.2299], ["C", 0.8333, 0.0, 0.2299], ["C", 0.6667, 0.1667, 0.2299], ["C", 0.8333, 0.5, 0.2299], ["C", 0.0, 0.8333, 0.2299], ["C", 0.0, 0.3333, 0.2299], ["H", 0.1667, 0.6667, 0.2528], ["H", 0.3333, 0.0, 0.2528], ["H", 0.1667, 0.1667, 0.2528], ["H", 0.3333, 0.5, 0.2528], ["H", 0.5, 0.8333, 0.2528], ["H", 0.5, 0.3333, 0.2528], ["H", 0.6667, 0.6667, 0.2528], ["H", 0.8333, 0.0, 0.2528], ["H", 0.6667, 0.1667, 0.2528], ["H", 0.8333, 0.5, 0.2528], ["H", 0.0, 0.8333, 0.2528], ["H", 0.0, 0.3333, 0.2528], ["O", 0.3092, 0.1473, 0.7751], ["O", 0.2187, 0.2092, 0.92], ["Si", 0.3153, 0.1081, 0.8082], ["O", 0.818, 0.6414, 0.967], ["O", 0.4863, 0.2468, 0.7351], ["Si", 0.9733, 0.8528, 0.8594], ["O", 0.6788, 0.5226, 0.9196], ["Si", 0.5383, 0.1264, 0.7344], ["O", 0.1659, 0.0896, 0.8216], ["O", 0.3473, 0.4017, 0.8747], ["O", 0.4153, 0.5099, 0.6785], ["O", 0.4898, 0.0278, 0.7057], ["O", 0.6052, 0.3758, 0.8713], ["O", 0.6693, 0.3641, 0.6242], ["Si", 0.6656, 0.0051, 0.6349], ["O", 0.996, 0.4731, 0.9625], ["O", 0.6645, 0.8593, 0.6227], ["O", 0.6499, 0.617, 0.7297], ["O", 0.1923, 0.7257, 0.7402], ["O", 0.6676, 0.933, 0.8691], ["Si", 0.7775, 0.6303, 0.7503], ["O", 0.7934, 0.0157, 0.9204], ["Ta", 0.3542, 0.8507, 0.9408], ["O", 0.5835, 0.644, 0.89], ["N", 0.2993, 0.1214, 0.8721], ["O", 0.1338, 0.9767, 0.67], ["Si", 0.8328, 0.9289, 0.9427], ["N", 0.8084, 0.8053, 0.6816], ["Si", 0.8233, 0.4538, 0.7914], ["Si", 0.6804, 0.2995, 0.8964], ["O", 0.4538, 0.8185, 0.9098], ["Ta", 0.8417, 0.1198, 0.8842], ["O", 0.8306, 0.1992, 0.9643], ["O", 0.4035, 0.9243, 0.8646], ["O", 0.0267, 0.5522, 0.6242], ["Si", 0.0803, 0.1863, 0.7217], ["O", 0.8807, 0.3497, 0.7785], ["O", 0.3138, 0.6802, 0.623], ["O", 0.742, 0.4768, 0.7633], ["O", 0.9762, 0.2326, 0.7386], ["O", 0.2991, 0.1583, 0.9669], ["Si", 0.4755, 0.5708, 0.8634], ["Si", 0.4963, 0.8478, 0.8751], ["O", 0.0138, 0.0103, 0.7221], ["O", 0.4937, 0.997, 0.9643], ["O", 0.958, 0.6094, 0.7995], ["Ta", 0.1816, 0.6824, 0.6508], ["O", 0.5266, 0.5075, 0.623], ["Si", 0.907, 0.3323, 0.9398], ["Si", 0.049, 0.6386, 0.7213], ["O", 0.5276, 0.5038, 0.9654], ["N", 0.9985, 0.0223, 0.9616], ["Si", 0.5041, 0.9074, 0.6874], ["O", 0.0178, 0.9953, 0.6223], ["Si", 0.9678, 0.7676, 0.7961], ["Ta", 0.2221, 0.3952, 0.6653], ["O", 0.834, 0.75, 0.7751], ["Ta", 0.6107, 0.6534, 0.6925], ["O", 0.4587, 0.9939, 0.7582], ["Si", 0.7393, 0.6743, 0.9013], ["Si", 0.3753, 0.285, 0.7539], ["Si", 0.2762, 0.9488, 0.8777], ["O", 0.4212, 0.6868, 0.8573], ["Ta", 0.3882, 0.2656, 0.8979], ["N", 0.4287, 0.4434, 0.7714], ["O", 0.3453, 0.6994, 0.7894], ["O", 0.3063, 0.1352, 0.6239], ["O", 0.1909, 0.8315, 0.9644], ["O", 0.988, 0.0042, 0.8693], ["O", 0.6982, 0.849, 0.9657], ["O", 0.0935, 0.233, 0.6879], ["O", 0.9623, 0.4653, 0.7257], ["O", 0.2447, 0.2645, 0.7325], ["Si", 0.5822, 0.3948, 0.836], ["N", 0.7317, 0.2045, 0.8774], ["O", 0.7185, 0.4046, 0.8186], ["O", 0.1682, 0.3161, 0.9661], ["O", 0.6589, 0.3545, 0.9669], ["O", 0.5364, 0.7833, 0.7006], ["O", 0.8304, 0.802, 0.9234], ["O", 0.0028, 0.2351, 0.8568], ["O", 0.1653, 0.8495, 0.6241], ["O", 0.8031, 0.3789, 0.9217], ["O", 0.1189, 0.851, 0.7791], ["O", 0.0649, 0.7061, 0.688], ["O", 0.5251, 0.2235, 0.9143], ["O", 0.8121, 0.1475, 0.6234], ["Si", 0.6695, 0.5087, 0.6368], ["Ta", 0.2984, 0.8388, 0.7767], ["N", 0.5396, 0.5339, 0.8324], ["O", 0.3395, 0.9684, 0.8092], ["O", 0.925, 0.6939, 0.7286], ["O", 0.5229, 0.0061, 0.6218], ["O", 0.6626, 0.5245, 0.6708], ["Si", 0.8827, 0.3127, 0.7444], ["Si", 0.1642, 0.1722, 0.9526], ["Si", 0.6738, 0.5033, 0.9538], ["O", 0.352, 0.8245, 0.6699], ["O", 0.4478, 0.2461, 0.824], ["O", 0.7148, 0.2089, 0.7354], ["O", 0.9737, 0.2801, 0.9147], ["N", 0.1893, 0.3449, 0.6274], ["N", 0.2335, 0.3784, 0.8203], ["Si", 0.1584, 0.9978, 0.6361], ["O", 0.1195, 0.8413, 0.8641], ["O", 0.3382, 0.6893, 0.9634], ["O", 0.6508, 0.003, 0.6687], ["O", 0.9372, 0.8234, 0.8252], ["Ta", 0.1678, 0.2274, 0.8484], ["Ta", 0.9832, 0.8581, 0.6969], ["Ta", 0.3901, 0.5296, 0.8018], ["O", 0.8135, 0.6507, 0.6231], ["O", 0.844, 0.7034, 0.8744], ["O", 0.2739, 0.9214, 0.9122], ["O", 0.1533, 0.5243, 0.6731]]}, "structure_after_r2scan": {"lattice_angstrom": [[9.228, 5.328, 0.0], [-9.228, 5.328, 0.0], [0.0, 0.0, 46.558]], "sites_fractional": [["Si", 0.0018, 0.5052, 0.5895], ["Si", 0.1659, 0.8313, 0.5869], ["Si", 0.0003, 0.9989, 0.5876], ["Si", 0.1701, 0.3335, 0.5912], ["Si", 0.3317, 0.6672, 0.5879], ["Si", 0.3294, 0.1625, 0.589], ["Si", 0.501, 0.5002, 0.5883], ["Si", 0.6659, 0.8337, 0.5875], ["Si", 0.5017, 1.0, 0.5873], ["Si", 0.6667, 0.3346, 0.5886], ["Si", 0.8311, 0.6643, 0.5881], ["Si", 0.8336, 0.1667, 0.5886], ["C", 0.1665, 0.6673, 0.5742], ["C", 0.3336, 0.9989, 0.5752], ["C", 0.1665, 0.167, 0.5752], ["C", 0.3343, 0.5008, 0.576], ["C", 0.4988, 0.8321, 0.5743], ["C", 0.4968, 0.33, 0.5756], ["C", 0.6667, 0.6678, 0.5748], ["C", 0.8348, 0.0005, 0.5749], ["C", 0.6679, 0.1692, 0.5749], ["C", 0.8339, 0.4996, 0.5749], ["C", 0.9986, 0.8308, 0.5749], ["C", 0.0017, 0.3354, 0.5775], ["Si", 0.1664, 0.6668, 0.5341], ["Si", 0.3335, 0.9998, 0.5344], ["Si", 0.1668, 0.1674, 0.5347], ["Si", 0.3335, 0.4999, 0.535], ["Si", 0.4994, 0.8326, 0.5342], ["Si", 0.4987, 0.332, 0.5348], ["Si", 0.6665, 0.6671, 0.5344], ["Si", 0.8339, 0.0002, 0.5344], ["Si", 0.6672, 0.1678, 0.5345], ["Si", 0.8337, 0.4996, 0.5346], ["Si", 0.9993, 0.8322, 0.5343], ["Si", 0.0003, 0.3337, 0.5355], ["C", 0.1667, 0.5, 0.5211], ["C", 0.3333, 0.8333, 0.5211], ["C", 0.1667, 1.0, 0.5211], ["C", 0.3333, 0.3333, 0.5211], ["C", 0.5, 0.6667, 0.5211], ["C", 0.5, 0.1667, 0.5211], ["C", 0.6667, 0.5, 0.5211], ["C", 0.8333, 0.8333, 0.5211], ["C", 0.6667, 1.0, 0.5211], ["C", 0.8333, 0.3333, 0.5211], ["C", 0.0, 0.6667, 0.5211], ["C", 0.0, 0.1667, 0.5211], ["Si", 0.1667, 0.5, 0.4804], ["Si", 0.3333, 0.8333, 0.4804], ["Si", 0.1667, 1.0, 0.4804], ["Si", 0.3333, 0.3333, 0.4804], ["Si", 0.5, 0.6667, 0.4804], ["Si", 0.5, 0.1667, 0.4804], ["Si", 0.6667, 0.5, 0.4804], ["Si", 0.8333, 0.8333, 0.4804], ["Si", 0.6667, 1.0, 0.4804], ["Si", 0.8333, 0.3333, 0.4804], ["Si", 0.0, 0.6667, 0.4804], ["Si", 0.0, 0.1667, 0.4804], ["C", 0.1667, 0.6667, 0.4669], ["C", 0.3333, 0.0, 0.4669], ["C", 0.1667, 0.1667, 0.4669], ["C", 0.3333, 0.5, 0.4669], ["C", 0.5, 0.8333, 0.4669], ["C", 0.5, 0.3333, 0.4669], ["C", 0.6667, 0.6667, 0.4669], ["C", 0.8333, 0.0, 0.4669], ["C", 0.6667, 0.1667, 0.4669], ["C", 0.8333, 0.5, 0.4669], ["C", 0.0, 0.8333, 0.4669], ["C", 0.0, 0.3333, 0.4669], ["Si", 0.1667, 0.6667, 0.4264], ["Si", 0.3333, 0.0, 0.4264], ["Si", 0.1667, 0.1667, 0.4264], ["Si", 0.3333, 0.5, 0.4264], ["Si", 0.5, 0.8333, 0.4264], ["Si", 0.5, 0.3333, 0.4264], ["Si", 0.6667, 0.6667, 0.4264], ["Si", 0.8333, 0.0, 0.4264], ["Si", 0.6667, 0.1667, 0.4264], ["Si", 0.8333, 0.5, 0.4264], ["Si", 0.0, 0.8333, 0.4264], ["Si", 0.0, 0.3333, 0.4264], ["C", 1.0, 0.5, 0.413], ["C", 0.1667, 0.8333, 0.413], ["C", 0.0, 0.0, 0.413], ["C", 0.1667, 0.3333, 0.413], ["C", 0.3333, 0.6667, 0.413], ["C", 0.3333, 0.1667, 0.413], ["C", 0.5, 0.5, 0.413], ["C", 0.6667, 0.8333, 0.413], ["C", 0.5, 1.0, 0.413], ["C", 0.6667, 0.3333, 0.413], ["C", 0.8333, 0.6667, 0.413], ["C", 0.8333, 0.1667, 0.413], ["Si", 1.0, 0.5, 0.3723], ["Si", 0.1667, 0.8333, 0.3723], ["Si", 0.0, 0.0, 0.3723], ["Si", 0.1667, 0.3333, 0.3723], ["Si", 0.3333, 0.6667, 0.3723], ["Si", 0.3333, 0.1667, 0.3723], ["Si", 0.5, 0.5, 0.3723], ["Si", 0.6667, 0.8333, 0.3723], ["Si", 0.5, 1.0, 0.3723], ["Si", 0.6667, 0.3333, 0.3723], ["Si", 0.8333, 0.6667, 0.3723], ["Si", 0.8333, 0.1667, 0.3723], ["C", 0.1667, 0.6667, 0.3587], ["C", 0.3333, 0.0, 0.3587], ["C", 0.1667, 0.1667, 0.3587], ["C", 0.3333, 0.5, 0.3587], ["C", 0.5, 0.8333, 0.3587], ["C", 0.5, 0.3333, 0.3587], ["C", 0.6667, 0.6667, 0.3587], ["C", 0.8333, 0.0, 0.3587], ["C", 0.6667, 0.1667, 0.3587], ["C", 0.8333, 0.5, 0.3587], ["C", 0.0, 0.8333, 0.3587], ["C", 0.0, 0.3333, 0.3587], ["H", 0.1667, 0.6667, 0.3358], ["H", 0.3333, 0.0, 0.3358], ["H", 0.1667, 0.1667, 0.3358], ["H", 0.3333, 0.5, 0.3358], ["H", 0.5, 0.8333, 0.3358], ["H", 0.5, 0.3333, 0.3358], ["H", 0.6667, 0.6667, 0.3358], ["H", 0.8333, 0.0, 0.3358], ["H", 0.6667, 0.1667, 0.3358], ["H", 0.8333, 0.5, 0.3358], ["H", 0.0, 0.8333, 0.3358], ["H", 0.0, 0.3333, 0.3358], ["Si", 0.9996, 0.4949, 0.9982], ["Si", 0.169, 0.8312, 0.9989], ["Si", 0.9968, 0.0011, 0.9995], ["Si", 0.1661, 0.3311, 0.001], ["Si", 0.3331, 0.6672, 0.9991], ["Si", 0.3283, 0.1641, 0.0015], ["Si", 0.5011, 0.5001, 0.0008], ["Si", 0.6716, 0.8352, 0.0005], ["Si", 0.5002, 1.0, 0.0002], ["Si", 0.6634, 0.3337, 0.0016], ["Si", 0.8332, 0.6634, 0.0017], ["Si", 0.8332, 0.1731, 0.9991], ["C", 0.1646, 0.6632, 0.0126], ["C", 0.3334, 0.999, 0.0134], ["C", 0.1632, 0.1642, 0.0149], ["C", 0.3337, 0.5008, 0.0125], ["C", 0.5016, 0.833, 0.0128], ["C", 0.4959, 0.3314, 0.0145], ["C", 0.6673, 0.6672, 0.0144], ["C", 0.8332, 0.0045, 0.0134], ["C", 0.6649, 0.1668, 0.0132], ["C", 0.8353, 0.4976, 0.0141], ["C", 0.001, 0.8338, 0.012], ["C", 0.0011, 0.3332, 0.0136], ["Si", 0.1657, 0.6654, 0.0534], ["Si", 0.3333, 0.9996, 0.054], ["Si", 0.1653, 0.1657, 0.0546], ["Si", 0.3335, 0.5004, 0.0537], ["Si", 0.5002, 0.8331, 0.0537], ["Si", 0.499, 0.3328, 0.0545], ["Si", 0.6665, 0.6667, 0.0544], ["Si", 0.8337, 0.0015, 0.0538], ["Si", 0.6662, 0.1664, 0.054], ["Si", 0.8344, 0.4994, 0.0542], ["Si", 0.0005, 0.8336, 0.0535], ["Si", 1.0, 0.3332, 0.0539], ["C", 0.1667, 0.5, 0.0675], ["C", 0.3333, 0.8333, 0.0675], ["C", 0.1667, 1.0, 0.0675], ["C", 0.3333, 0.3333, 0.0675], ["C", 0.5, 0.6667, 0.0675], ["C", 0.5, 0.1667, 0.0675], ["C", 0.6667, 0.5, 0.0675], ["C", 0.8333, 0.8333, 0.0675], ["C", 0.6667, 1.0, 0.0675], ["C", 0.8333, 0.3333, 0.0675], ["C", 0.0, 0.6667, 0.0675], ["C", 0.0, 0.1667, 0.0675], ["Si", 0.1667, 0.5, 0.1082], ["Si", 0.3333, 0.8333, 0.1082], ["Si", 0.1667, 1.0, 0.1082], ["Si", 0.3333, 0.3333, 0.1082], ["Si", 0.5, 0.6667, 0.1082], ["Si", 0.5, 0.1667, 0.1082], ["Si", 0.6667, 0.5, 0.1082], ["Si", 0.8333, 0.8333, 0.1082], ["Si", 0.6667, 1.0, 0.1082], ["Si", 0.8333, 0.3333, 0.1082], ["Si", 0.0, 0.6667, 0.1082], ["Si", 0.0, 0.1667, 0.1082], ["C", 0.1667, 0.6667, 0.1217], ["C", 0.3333, 0.0, 0.1217], ["C", 0.1667, 0.1667, 0.1217], ["C", 0.3333, 0.5, 0.1217], ["C", 0.5, 0.8333, 0.1217], ["C", 0.5, 0.3333, 0.1217], ["C", 0.6667, 0.6667, 0.1217], ["C", 0.8333, 0.0, 0.1217], ["C", 0.6667, 0.1667, 0.1217], ["C", 0.8333, 0.5, 0.1217], ["C", 0.0, 0.8333, 0.1217], ["C", 0.0, 0.3333, 0.1217], ["Si", 0.1667, 0.6667, 0.1623], ["Si", 0.3333, 0.0, 0.1623], ["Si", 0.1667, 0.1667, 0.1623], ["Si", 0.3333, 0.5, 0.1623], ["Si", 0.5, 0.8333, 0.1623], ["Si", 0.5, 0.3333, 0.1623], ["Si", 0.6667, 0.6667, 0.1623], ["Si", 0.8333, 0.0, 0.1623], ["Si", 0.6667, 0.1667, 0.1623], ["Si", 0.8333, 0.5, 0.1623], ["Si", 0.0, 0.8333, 0.1623], ["Si", 0.0, 0.3333, 0.1623], ["C", 1.0, 0.5, 0.1756], ["C", 0.1667, 0.8333, 0.1756], ["C", 0.0, 0.0, 0.1756], ["C", 0.1667, 0.3333, 0.1756], ["C", 0.3333, 0.6667, 0.1756], ["C", 0.3333, 0.1667, 0.1756], ["C", 0.5, 0.5, 0.1756], ["C", 0.6667, 0.8333, 0.1756], ["C", 0.5, 1.0, 0.1756], ["C", 0.6667, 0.3333, 0.1756], ["C", 0.8333, 0.6667, 0.1756], ["C", 0.8333, 0.1667, 0.1756], ["Si", 1.0, 0.5, 0.2163], ["Si", 0.1667, 0.8333, 0.2163], ["Si", 0.0, 0.0, 0.2163], ["Si", 0.1667, 0.3333, 0.2163], ["Si", 0.3333, 0.6667, 0.2163], ["Si", 0.3333, 0.1667, 0.2163], ["Si", 0.5, 0.5, 0.2163], ["Si", 0.6667, 0.8333, 0.2163], ["Si", 0.5, 1.0, 0.2163], ["Si", 0.6667, 0.3333, 0.2163], ["Si", 0.8333, 0.6667, 0.2163], ["Si", 0.8333, 0.1667, 0.2163], ["C", 0.1667, 0.6667, 0.2299], ["C", 0.3333, 0.0, 0.2299], ["C", 0.1667, 0.1667, 0.2299], ["C", 0.3333, 0.5, 0.2299], ["C", 0.5, 0.8333, 0.2299], ["C", 0.5, 0.3333, 0.2299], ["C", 0.6667, 0.6667, 0.2299], ["C", 0.8333, 0.0, 0.2299], ["C", 0.6667, 0.1667, 0.2299], ["C", 0.8333, 0.5, 0.2299], ["C", 0.0, 0.8333, 0.2299], ["C", 0.0, 0.3333, 0.2299], ["H", 0.1667, 0.6667, 0.2528], ["H", 0.3333, 0.0, 0.2528], ["H", 0.1667, 0.1667, 0.2528], ["H", 0.3333, 0.5, 0.2528], ["H", 0.5, 0.8333, 0.2528], ["H", 0.5, 0.3333, 0.2528], ["H", 0.6667, 0.6667, 0.2528], ["H", 0.8333, 0.0, 0.2528], ["H", 0.6667, 0.1667, 0.2528], ["H", 0.8333, 0.5, 0.2528], ["H", 0.0, 0.8333, 0.2528], ["H", 0.0, 0.3333, 0.2528], ["O", 0.3086, 0.123, 0.7754], ["O", 0.2145, 0.2021, 0.9195], ["Si", 0.3198, 0.0849, 0.8083], ["O", 0.815, 0.6395, 0.9669], ["O", 0.4872, 0.2239, 0.7357], ["Si", 0.9862, 0.8299, 0.8591], ["O", 0.6737, 0.5182, 0.9199], ["Si", 0.538, 0.103, 0.7346], ["O", 0.1697, 0.059, 0.8224], ["O", 0.3549, 0.3951, 0.8757], ["O", 0.4126, 0.4927, 0.6789], ["O", 0.4841, 0.0079, 0.7056], ["O", 0.6063, 0.3677, 0.8713], ["O", 0.6678, 0.3571, 0.6238], ["Si", 0.6644, 0.9987, 0.6351], ["O", 0.9965, 0.4734, 0.9628], ["O", 0.6636, 0.8541, 0.6226], ["O", 0.6485, 0.5995, 0.7301], ["O", 0.1906, 0.7049, 0.7394], ["O", 0.6739, 0.9304, 0.8705], ["Si", 0.7753, 0.6083, 0.7504], ["O", 0.7939, 0.0158, 0.9213], ["Ta", 0.3547, 0.8431, 0.9414], ["O", 0.6026, 0.6447, 0.8863], ["N", 0.3022, 0.1122, 0.873], ["O", 0.1314, 0.9602, 0.6702], ["Si", 0.8328, 0.9256, 0.9429], ["N", 0.8058, 0.7874, 0.6826], ["Si", 0.8221, 0.4314, 0.791], ["Si", 0.6826, 0.2976, 0.8965], ["O", 0.4556, 0.8084, 0.9104], ["Ta", 0.8429, 0.1203, 0.8853], ["O", 0.8299, 0.2, 0.9646], ["O", 0.4174, 0.9234, 0.8651], ["O", 0.0231, 0.5421, 0.6242], ["Si", 0.0805, 0.1661, 0.7218], ["O", 0.8744, 0.3227, 0.7785], ["O", 0.312, 0.6714, 0.6228], ["O", 0.7406, 0.4544, 0.7628], ["O", 0.9778, 0.2132, 0.7389], ["O", 0.2992, 0.1576, 0.9667], ["Si", 0.4798, 0.5608, 0.8626], ["Si", 0.502, 0.8392, 0.8761], ["O", 0.0119, 0.99, 0.7224], ["O", 0.4941, 0.9919, 0.9643], ["O", 0.9626, 0.5855, 0.7975], ["Ta", 0.178, 0.6667, 0.651], ["O", 0.5262, 0.5024, 0.6231], ["Si", 0.9067, 0.3329, 0.9403], ["Si", 0.0461, 0.617, 0.7209], ["O", 0.5248, 0.5016, 0.9657], ["N", 0.9978, 0.02, 0.9617], ["Si", 0.5018, 0.8903, 0.6873], ["O", 0.0166, 0.9876, 0.6226], ["Si", 0.9705, 0.7434, 0.7957], ["Ta", 0.2208, 0.3783, 0.6656], ["O", 0.8353, 0.7273, 0.7753], ["Ta", 0.609, 0.637, 0.693], ["O", 0.4622, 0.9696, 0.758], ["Si", 0.7488, 0.6697, 0.9012], ["Si", 0.3747, 0.2603, 0.7542], ["Si", 0.2853, 0.9406, 0.8778], ["O", 0.4256, 0.6781, 0.8583], ["Ta", 0.3895, 0.2585, 0.8989], ["N", 0.4319, 0.4203, 0.7711], ["O", 0.3385, 0.671, 0.7892], ["O", 0.3027, 0.1275, 0.6244], ["O", 0.1929, 0.8296, 0.9644], ["O", 0.0035, 0.9838, 0.8677], ["O", 0.6992, 0.8449, 0.9659], ["O", 0.0927, 0.2151, 0.6881], ["O", 0.9595, 0.4435, 0.7257], ["O", 0.2447, 0.2404, 0.7326], ["Si", 0.5808, 0.3776, 0.8358], ["N", 0.736, 0.2056, 0.877], ["O", 0.7206, 0.3933, 0.8186], ["O", 0.1681, 0.3136, 0.966], ["O", 0.6575, 0.3534, 0.9669], ["O", 0.5343, 0.7669, 0.7005], ["O", 0.8311, 0.8012, 0.9228], ["O", 0.0061, 0.2127, 0.8582], ["O", 0.1633, 0.8407, 0.6241], ["O", 0.8039, 0.3796, 0.9217], ["O", 0.1213, 0.8306, 0.7789], ["O", 0.0615, 0.6856, 0.6876], ["O", 0.5276, 0.2178, 0.9147], ["O", 0.81, 0.142, 0.6237], ["Si", 0.6679, 0.5007, 0.6368], ["Ta", 0.2989, 0.8147, 0.7765], ["N", 0.5351, 0.5137, 0.8316], ["O", 0.3439, 0.9449, 0.8087], ["O", 0.9219, 0.6716, 0.7282], ["O", 0.5225, 0.0012, 0.6221], ["O", 0.6594, 0.5091, 0.6708], ["Si", 0.8809, 0.2899, 0.7443], ["Si", 0.163, 0.1693, 0.9524], ["Si", 0.6703, 0.5013, 0.9542], ["O", 0.3498, 0.8083, 0.6698], ["O", 0.4538, 0.2229, 0.824], ["O", 0.7146, 0.1841, 0.7346], ["O", 0.9733, 0.2804, 0.9151], ["N", 0.1861, 0.3357, 0.6275], ["N", 0.234, 0.3447, 0.8203], ["Si", 0.156, 0.9875, 0.6365], ["O", 0.1359, 0.8252, 0.8626], ["O", 0.3372, 0.6824, 0.9639], ["O", 0.649, 0.9898, 0.6689], ["O", 0.9367, 0.7889, 0.8258], ["Ta", 0.1658, 0.1935, 0.8495], ["Ta", 0.9817, 0.8393, 0.6971], ["Ta", 0.3841, 0.4996, 0.8014], ["O", 0.8111, 0.6439, 0.6233], ["O", 0.864, 0.6887, 0.877], ["O", 0.2767, 0.914, 0.9122], ["O", 0.1525, 0.5086, 0.6728]]}, "definitions": "The barrier for holes is the channel's valence edge less the insulator's, and that for electrons is the insulator's conduction edge less the channel's. By our own rule, the glass's valence edge passes over one filled level for every 20 anions, which in oxides usually puts it 0.2 to 0.7 eV under the highest, and with nitrogen can put it further. Its conduction edge passes over up to as many empty levels that are spread over fewer than ten atoms.", "run_times": ["r²SCAN and HSE06 on the channel's crystal (8 atoms): 8 s on 16 vCPUs (Intel Xeon).", "melt, quench and vibrations of the glass with PET-MAD, 6 runs (110 atoms): 2,217 to 2,674 s each on 4 vCPUs (AMD EPYC).", "r²SCAN relaxation of the glass in the DFT code, 6 runs (110 atoms): 264 to 508 s each on 16 vCPUs (AMD EPYC, Intel Xeon).", "levels of the glass in the DFT code, once with HSE06 and twice with dielectric-dependent PBE0, 6 runs (110 atoms): 208 to 388 s each on 16 vCPUs (AMD EPYC, Intel Xeon).", "melt and quench of the insulator on the channel with PET-MAD, 10 runs (283 atoms): 765 to 2,012 s each on 16 vCPUs (AMD EPYC, Intel Xeon).", "r²SCAN relaxation of the stack in the DFT code, 10 runs (379 atoms): 174 to 486 s each on 16 vCPUs (AMD EPYC, Intel Xeon)."]}